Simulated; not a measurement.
{"property": "core-level binding energies and their shifts (XPS)", "surface": "bare CoSi₂(111), ending in a Si–Co–Si trilayer", "species": "SiMe2(NMe2)2 (bis(dimethylamino)dimethylsilane), adsorbed whole. 2 of its N are each bonded to 1 Si of the surface.", "structure_from": "r²SCAN+rVV10 in our DFT code relaxed it, after a search with a learned potential. It's the lowest structure found in which the adsorbate stays whole, and its reactions, which may lead lower, weren't searched for. In that functional it lies at -1.29 eV from the clean slab and the free adsorbate.", "series": ["Core levels after adsorption of SiMe2(NMe2)2 on bare silicides and aluminides, changing the compound"], "slab": "The slab was cut from the bulk crystal, with 3 Si–Co–Si trilayers. The lowest is held at the bulk's places. Here its cell has 55 Si, 27 Co, 6 C, 18 H and 2 N in all, on 1.10 nm², which makes 0.91 of the added species per nm².", "definition": "A binding energy is the energy that takes one electron out of that atom's core shell, with the other electrons relaxed and the nuclei held, as in the main line of an X-ray photoelectron spectrum (XPS). It counts from the Fermi level. For a shift from a gas, the clean face's work function is added. A shift is this line less the other, so that a positive one is a higher binding energy. Its initial-state part is the change in the depth of the shell's Kohn–Sham level without a hole, and its final-state part is the rest, which is negative where the hole is better screened. Satellites, multiplets and vibrations are left out.", "method": "Plane-wave PAW DFT in VASP 6.6.1, in r²SCAN, RPBE and PBEsol, all on that one structure, with a cutoff of 450 eV, real-space projectors, Gaussian smearing of 0.15 eV, a shifted 3×3 mesh, and the Coulomb kernel cut off across the vacuum. The PAW files are Si_GW, Co, C, H and N_GW. Each energy is the difference of two self-consistent total energies, with and without the hole (ΔSCF). The hole is spherical and has no spin, and the rest of the core is frozen. The runs have no spin. The electron goes to the Fermi level. Our own classical correction, for a charge and its mirror image with the calculated dipole, takes out the repulsion of the hole's periodic images. Charges are Bader's, from critic2, and count the hole's own. They're only a rough guide to a shift, since a hole makes its atom's basin swell, and the border between two atoms of one element moves easily. So a species' gain of Bader electrons overstates what the hole draws from the slab, most of all where its atom is bonded to the surface. A bond here is a distance within about 0.4 Å of the sum of two covalent radii.", "scale": "The calculation gives only differences, so each functional is made to match one measured line of each element, which no shift depends on: Si 2p3/2 at 107.1 eV in SiH4 gas (our estimate from the 107.3 eV that Ozaki et al., 2016 give for Si 2p, which we take for the doublet's centre); N 1s at 405.52 eV in NH3 gas (as given by Jana and Herbert, 2023); C 1s at 290.84 eV in CH4 gas (as given by Wang and Chong, 2025); Co 2p3/2 at 778.06 eV from the Fermi level in CoTe₂ (as given by Shelke et al., 2025).", "known_errors": "Our lab check was on faces of metals, clean and with atoms or small molecules. r²SCAN missed 19 measured shifts of the substrate's own top atoms by 0.07 eV on average, or 20% of their mean size (RPBE by 0.06 eV and PBEsol by 0.06 eV), and by 0.1 at most, and had the right sign in 15 of the 15 of 0.2 eV or more. It missed 34 binding energies by 0.20 eV on average, or 0.05% (RPBE by 0.26 eV and PBEsol by 0.27 eV), and by 0.7 at most. In a change of those from one species or surface to another it missed by 0.29 eV, or 23% of the changes' mean size. That met our own marks. It had no case like this one, with such a species on this sort of substrate, so these values' errors may be larger. The scale of Co is set in a metallic crystal, and carries over to other materials less well. On such scales r²SCAN's binding energies of gases were off from measurements by -0.1 to +0.1 eV for Sn, -1.2 to -0.3 eV for Ti, -1.1 to -0.3 eV for Cr, +0.3 to +0.4 eV for Fe and +0.2 to +0.9 eV for Co (at most 0.3%), and no other element was tested. A distance between such a line and another element's has that error too, and shifts between like compounds should be surer. On the molecules by which we chose the PAW files, r²SCAN's shifts differed on average from those of all-electron PySCF, whose whole core relaxes, by 0.18 eV for Si (7%; 6 molecules; 0.11 eV in the final-state part alone), 0.04 eV for N (1%; 8 molecules; 0.02 eV in the final-state part alone), 0.05 eV for C (1%; 10 molecules; 0.03 eV in the final-state part alone) and 0.04 eV for Co (5%; 2 molecules; 0.17 eV in the final-state part alone). In tests on Al, Cu or Ru, a line moved by 0.02 eV on average and 0.07 at most with the holes twice as far apart, at the same coverage (6 holes, in PBEsol); by 0.01 eV on average and 0.02 at most with a finer k-mesh (6 holes, in PBEsol); by 0.04 eV on average and 0.14 at most with a cutoff of 600 eV and exact projectors (6 holes, in r²SCAN). At the top of a tall species the holes' distance moved one by 0.11 eV. No thicker slab of a metal was tested. No shift of a surface species from a free molecule was checked against measurements, and such a one also has the error of the face's vacuum level. The lines are for this coverage, and include the field of the species in the other cells. In three PBEsol tests outside metals, a quarter of the coverage moved a line by 0.14 to 0.37 eV, or 14 to 27% of the species' change to the vacuum level. A line also depends on its structure: bonds 0.02 Å shorter moved one molecule's Hf 4f by 0.22 eV.", "substrate": {"about": "Its own lines are of a hole in a supercell of 81 atoms of the bulk crystal, at the slab's calculated lattice. The scales' crystals have lattices of their own, so even a pure metal's line can differ a little from the one that sets its scale.", "binding_energy_eV": {"Co 2p3/2": {"r²SCAN": 778.54, "RPBE": 778.61, "PBEsol": 778.59}, "Si 2p3/2": {"r²SCAN": 99.39, "RPBE": 99.5, "PBEsol": 99.58}}, "clean_face's_work_function_eV": {"r²SCAN": 5.29, "RPBE": 5.06, "PBEsol": 5.2}, "work_function_with_the_species_in_r²SCAN_eV": 3.02}, "lines": [{"line": "Si 2p3/2", "atom": "Si1", "which_is": "Si in SiMe2(NMe2)2, bonded to 2 N and 2 C", "atoms_like_it_with_itself": 1, "bond_lengths_ang": {"N": [1.83, 1.84], "C": [1.86, 1.87]}, "height_over_the_clean_face's_outermost_heavy_atom_ang": 2.9, "doubt": "With a hole in every cell the work function is under 2 eV, so the species probably draws too many electrons. In one such test, putting the holes twice as far apart cut those by 30%, and the line by 0.11 eV.", "binding_energy_eV": {"r²SCAN": 102.41, "RPBE": 102.36, "PBEsol": 102.32}, "shifts": [{"from": "the substrate's own line", "eV": {"r²SCAN": 3.02, "RPBE": 2.86, "PBEsol": 2.74}, "initial-state_part_in_r²SCAN_eV": 1.62, "final-state_part_in_r²SCAN_eV": 1.4}, {"from": "free SiMe2(NMe2)2's Si bonded to 2 N and 2 C", "eV": {"r²SCAN": 1.76, "RPBE": 1.56, "PBEsol": 1.61}, "initial-state_part_in_r²SCAN_eV": 3.66, "final-state_part_in_r²SCAN_eV": -1.9}], "in_r²SCAN": {"bader_charge_without_and_with_the_hole_e": [2.87, 2.15], "species'_gain_of_bader_electrons_with_the_hole": 0.48, "correction_for_the_hole's_images_already_included_eV": -0.07}}, {"line": "N 1s", "atom": "N2", "which_is": "N in SiMe2(NMe2)2, bonded to 2 C and Si, and to Si of the surface", "atoms_like_it_with_itself": 2, "bond_lengths_ang": {"C": [1.49, 1.5], "Si": [1.83], "surface Si": [2.11]}, "height_over_the_clean_face's_outermost_heavy_atom_ang": 2.1, "binding_energy_eV": {"r²SCAN": 400.07, "RPBE": 400.08, "PBEsol": 400.19}, "shifts": [{"from": "free SiMe2(NMe2)2's N bonded to 2 C and Si", "eV": {"r²SCAN": 1.71, "RPBE": 1.53, "PBEsol": 1.57}, "initial-state_part_in_r²SCAN_eV": 4.26, "final-state_part_in_r²SCAN_eV": -2.55}], "in_r²SCAN": {"bader_charge_without_and_with_the_hole_e": [-1.56, -1.36], "species'_gain_of_bader_electrons_with_the_hole": 0.4, "correction_for_the_hole's_images_already_included_eV": -0.04}}, {"line": "C 1s", "atom": "C3", "which_is": "C in SiMe2(NMe2)2, bonded to 3 H and N", "atoms_like_it_with_itself": 4, "bond_lengths_ang": {"H": [1.09, 1.09, 1.09], "N": [1.49]}, "height_over_the_clean_face's_outermost_heavy_atom_ang": 2.6, "doubt": "With a hole in every cell the work function is under 2 eV, so the species probably draws too many electrons. In one such test, putting the holes twice as far apart cut those by 30%, and the line by 0.11 eV.", "binding_energy_eV": {"r²SCAN": 285.89, "RPBE": 285.88, "PBEsol": 285.85}, "shifts": [{"from": "free SiMe2(NMe2)2's C bonded to 3 H and N", "eV": {"r²SCAN": 0.14, "RPBE": -0.03, "PBEsol": 0.03}, "initial-state_part_in_r²SCAN_eV": 2.35, "final-state_part_in_r²SCAN_eV": -2.21}], "in_r²SCAN": {"bader_charge_without_and_with_the_hole_e": [0.24, -0.84], "species'_gain_of_bader_electrons_with_the_hole": 0.41, "range_of_the_like_atoms'_initial-state_shifts_from_this_one_eV": [0.0, 0.13], "correction_for_the_hole's_images_already_included_eV": -0.05}}, {"line": "C 1s", "atom": "C4", "which_is": "C in SiMe2(NMe2)2, bonded to 3 H and Si", "atoms_like_it_with_itself": 2, "bond_lengths_ang": {"H": [1.09, 1.09, 1.09], "Si": [1.86]}, "height_over_the_clean_face's_outermost_heavy_atom_ang": 3.0, "doubt": "With a hole in every cell the work function is under 2 eV, so the species probably draws too many electrons. In one such test, putting the holes twice as far apart cut those by 30%, and the line by 0.11 eV.", "binding_energy_eV": {"r²SCAN": 284.93, "RPBE": 284.97, "PBEsol": 284.95}, "shifts": [{"from": "free SiMe2(NMe2)2's C bonded to 3 H and Si", "eV": {"r²SCAN": 0.64, "RPBE": 0.47, "PBEsol": 0.52}, "initial-state_part_in_r²SCAN_eV": 2.48, "final-state_part_in_r²SCAN_eV": -1.84}], "in_r²SCAN": {"bader_charge_without_and_with_the_hole_e": [-0.78, -1.46], "species'_gain_of_bader_electrons_with_the_hole": 0.39, "range_of_the_like_atoms'_initial-state_shifts_from_this_one_eV": [0.0, 0.34], "correction_for_the_hole's_images_already_included_eV": -0.08}}, {"line": "Si 2p3/2", "atom": "Si5", "which_is": "surface Si bonded to 3 Co and Si, and to N of the species", "atoms_like_it_with_itself": 2, "bond_lengths_ang": {"Co": [2.28, 2.29, 2.29], "Si": [2.56], "species N": [2.11]}, "height_over_the_clean_face's_outermost_heavy_atom_ang": 0.0, "binding_energy_eV": {"r²SCAN": 99.34, "RPBE": 99.44, "PBEsol": 99.54}, "shifts": [{"from": "the substrate's own line", "eV": {"r²SCAN": -0.05, "RPBE": -0.06, "PBEsol": -0.03}, "initial-state_part_in_r²SCAN_eV": 0.11, "final-state_part_in_r²SCAN_eV": -0.16}], "in_r²SCAN": {"bader_charge_without_and_with_the_hole_e": [0.75, -0.1], "correction_for_the_hole's_images_already_included_eV": 0.0}}], "agreement_of_the_functionals": {"shifts_whose_sign_they_agree_on": 4, "shifts_whose_sign_they_disagree_on": 0, "other_shifts_within_0.1_eV_of_zero_in_one_or_more": 2, "their_mean_span": "0.17 eV, or 14% of the shifts' mean size"}, "clean_face's_top_atoms'_binding_energies_in_r²SCAN_eV": ["Si bonded to 3 Co and 3 Si, 0.0 Å deep: 98.54", "Si bonded to 4 Co and 3 Si, 1.4 Å deep: 99.23", "Si bonded to 4 Co, 2.9 Å deep: 99.33"], "structure": {"about": "In Å, with z along the outward normal. The atoms with lines are numbered, and the rest of the species and the slab's nearest atoms follow.", "cell_ang": [[11.259, 0.0, 0.0], [-5.629, 9.75, 0.0], [0.0, 0.0, 23.0]], "atoms": ["Si1 0.00 0.00 0.00", "N2 1.55 0.63 -0.76", "C3 -1.83 2.01 -0.33", "C4 0.06 -1.85 0.16", "Si5 -1.82 0.58 -2.86", "C -0.01 0.66 1.75", "H -0.87 0.25 2.28", "H 0.88 0.30 2.28", "H -0.04 1.75 1.85", "H 0.79 -2.32 -0.49", "H -0.90 -2.33 -0.05", "H 0.33 -2.08 1.20", "C 1.81 2.03 -0.33", "C 2.68 -0.19 -0.22", "H 1.04 2.70 -0.70", "H 1.89 2.09 0.75", "H 2.76 2.35 -0.78", "H 3.61 0.24 -0.59", "H 2.61 -1.21 -0.58", "H 2.68 -0.17 0.88", "N -1.56 0.61 -0.76", "C -2.68 -0.22 -0.22", "H -1.04 2.68 -0.66", "H -1.95 2.06 0.76", "H -2.76 2.33 -0.80", "H -2.62 -1.23 -0.62", "H -3.62 0.22 -0.58", "H -2.68 -0.23 0.87", "Si 1.80 0.58 -2.86", "Co -1.89 -1.58 -3.60", "Co -0.01 1.69 -3.71", "Co -3.74 1.65 -3.52", "Si -0.01 -0.50 -4.30", "Si -1.92 2.76 -4.33", "Si -3.78 -0.51 -4.32", "Si -0.02 -2.68 -3.01", "Si -0.02 3.84 -2.99", "Si -7.51 3.84 -2.90", "Si -3.79 3.83 -2.90", "Si -3.76 -2.67 -2.90", "Si 3.72 -2.67 -2.90", "Co -7.54 1.65 -3.52", "Si -5.64 0.60 -2.87", "Co 1.86 -1.58 -3.61"]}, "run_times": ["the ground state of a slab in VASP, in PBEsol and then RPBE and then r²SCAN (108 atoms): 3,292 s on 16 vCPUs (Intel Xeon).", "a core hole of a slab in VASP, in PBEsol and then RPBE and then r²SCAN, 5 runs (108 atoms): 1,050 to 2,335 s each on 16 vCPUs (AMD EPYC, Intel Xeon)."]}